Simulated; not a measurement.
{"formula": "Pd2GeSi", "space_group": "P2_1/m", "property": "plasma frequency and Fermi velocity", "method": {"name": "r²SCAN", "program": "The DFT code and BoltzTraP2 26.3.1", "known_error": "In our tests on 28 metals, its plasma frequencies missed the measured ones by 13% in the median and were mostly too high, most of all in the magnets Fe and FeSn, at 1.7 and 2.6 times the measured."}, "notes": ["BoltzTraP2 interpolated the bands from 462 irreducible k-points. The sums over the Fermi surface are at 300 K, without spin–orbit coupling. The plasma frequency is Drude's, unscreened. All electrons are taken to have one mean free path λ, which isn't calculated. Correlations that make electrons heavier are left out."], "structure": {"cell": {"a": 5.667, "b": 3.506, "c": 6.228, "beta": 90.1}, "sites": [["Pd", "2e", 0.001, 0.25, 0.2038], ["Pd", "2e", 0.4933, 0.25, 0.3187], ["Ge", "2e", 0.3185, 0.25, 0.9227], ["Si", "2e", 0.8178, 0.25, 0.5723]], "relaxed_in": "r²SCAN", "starting_structure": "a calculated one from the Open Quantum Materials Database"}, "values": {"plasma_frequency_eV": 5.23, "rms_fermi_velocity_1e5_m_per_s": 8.07, "resistivity_times_mean_free_path_1e-16_ohm_m2": 14.9, "lowest_plasma_frequency_eV": 4.75, "highest_plasma_frequency_eV": 5.68, "resistivity_times_mean_free_path_along_best_axis_1e-16_ohm_m2": 12.3, "resistivity_times_mean_free_path_along_worst_axis_1e-16_ohm_m2": 19.0}, "ground_state": {"method": "r²SCAN", "program": "dft", "energy_above_hull_meV_per_atom": 48, "magnetic_order": "none"}, "notes_on_the_results": {"notes": ["The plasma frequency is 5.68 eV at 5° from a, 5.22 along b and 4.75 at 5° from the normal to the ab plane, with a root mean square of 5.23. On their own k-mesh, these sums have 0.25 states per eV and atom at the Fermi level.", "The resistivity times λ is 12.3 × 10⁻¹⁶ Ω m² at 6° from a, 15.0 along b and 19.0 at 6° from the normal to the ab plane, with a harmonic mean of 14.9."]}, "run_times": {"this_property": ["r²SCAN single point with band energies, 3 runs (8 atoms, 360 k-points): from 7 s (bands at 168 k-points) to 13 s (bands at 320 k-points) on 16 vCPUs (AMD EPYC), summing to 29 s.", "BoltzTraP2, band interpolation and Boltzmann transport, 2 runs (8 atoms, 4 bands): 8 s (168 irreducible k-points) and 8 s (462 irreducible k-points) on 4 vCPUs (Intel Xeon).", "Together these used 8.8 vCPU-minutes."]}}